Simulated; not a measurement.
{"title": "Selective deposition: AlMe₂(OiPr) [isopropoxodimethylaluminium] on a layer of the inhibitor Hacac [acetylacetone (enol)] on bare Ru(0001)", "layer": {"each_molecule_binds_by": "Hacac → C₅H₇O₂* + ½ H₂", "molecules_in_the_full_cell": 4, "molecules_per_nm2": 2.5, "note": "The layer is taken as given here, whether or not it would form and last at a process's temperature."}, "notation": "A star marks what is bound to the surface, and an inhibitor's group is written as its formula in square brackets.", "series": [{"series": "Selective deposition: AlMe₂(OiPr) [isopropoxodimethylaluminium] on a layer of Hacac [acetylacetone (enol)] on each surface", "what_changes": "the surface"}, {"series": "Selective deposition: each precursor on a layer of Hacac [acetylacetone (enol)] on bare Ru(0001)", "what_changes": "the precursor"}, {"series": "Selective deposition: AlMe₂(OiPr) [isopropoxodimethylaluminium] on a layer of each inhibitor on bare Ru(0001)", "what_changes": "the inhibitor"}], "method": {"slab": "The slab was cut from the bulk crystal, with 4 atomic layers. The lowest 2 are held at the bulk's places. Its pattern was then repeated in a wider cell. Learned potentials proposed the layer's packing. For this record DFT relaxed all but the 50 held atoms of the slab's 156 (Ru₁₀₀C₂₀H₂₈O₈), in a periodic cell of 13.49 by 13.49 Å at 120° (1.57 nm²) that is 27.5 Å high. Those atoms and that height are the full layer's.", "dft": "Plane-wave PAW DFT, with a cutoff of 540 eV (around which the plane waves fade out), a 2×2 mesh of k-points shifted from Γ by 0.5 and 0.5 of a step, Gaussian smearing of 0.2 eV and a dipole correction. Each gas is one molecule in a box, at the same cutoff. Structures were converged on r²SCAN+rVV10's own forces, to 0.05 eV/Å, or at worst 0.1, unless a doubt says otherwise, by our optimiser, in which a learned potential only chooses the next point. Each energy is then a single point with a search for lower electronic states, magnetic ones included. The values in optB88-vdW and rev-vdW-DF2 are such single points on r²SCAN+rVV10's structures, and not those methods' own minima or saddles.", "search": "The structures were proposed by the potential PET-MAD (PET-MAD-S 1.6, learned from r²SCAN without spin), with D3(BJ) added. For binding, the whole precursor was dropped on the layer from up to 32 starts, and the lowest were briefly annealed with the layer. A reaction's own start counts as bound too, unless the potential's way in to it has a hump that would hinder it. A lower start behind such a hump is noted, or listed as a reaction if it binds by over 1.8 eV. Each search's energies count from the lowest, in DFT, of a few forms of the layer alone, among them any lower one that it had itself made. These reactions were searched, unless a note says otherwise: the sort that is fastest on the clean face and up to two others, at the roomiest places that the layer leaves, and the likeliest of a few sorts of attack on the inhibitor. For each, the precursor was lowered into the layer from up to 32 starts, held with its bonds half made, and annealed. The lowest structures were climbed to saddles, or scanned along those bonds. Where the top was low, the precursor was also drawn back out by stages, to look for a higher point on its way in. DFT then converged the best path's top and its products, but didn't follow the path between them. A saddle has a negative curvature in DFT along the reacting bonds, and may have soft unstable motions besides. Where none was reached, the top is a structure that springs held, without the springs' energy, which can lie above or below the true saddle. Where the way in has a top too, the values are for the one whose free energy at 500 K is estimated to be higher, and each rate takes whichever is higher by its own method and temperature. A second learned potential also annealed some of the best structures, and its structure is used where DFT found that clearly lower. A lower pose or path, or another reaction altogether, may exist.", "warnings": "The optimiser's points go through the program's interface for dynamics, which can warn of a trajectory's energy whenever the search jumps to an unrelated structure. A real change of electronic state at a given structure shows against its single point, and is then listed as a doubt.", "states": "All of these are r²SCAN+rVV10's, unless a key names another method. An atom's number is its place in the cell, and a bonded neighbour is any atom within about 1.3 times the sum of the covalent radii, which at a saddle can be a mere contact. Energies count from the surface before the step, with any arriving gas far away. The dipole is the whole cell's, and is positive where its positive end is on top. The room above a site is the mean distance to the inhibitors' nearest heavy atom from points 1.5, 3 and 4.5 Å above it, each counted up to 6 Å. Positions are those of the precursor and the atoms that hold it, with the vacuum along +z.", "rates": "Rates are by transition-state theory, from each named method's energies on r²SCAN+rVV10's structures, with a value for each temperature. The spread is the range of the methods' logarithms. rev-vdW-DF2 and optB88-vdW are close kin, so their agreement shows little. Gases are ideal, with their translation, rigid rotation, symmetry number and spin. Estimated vibrations come from a rule of ours, which turns a gas's rigid motions into soft vibrations and is fitted to calculated ones, so their prefactors are only typical ones. On 919 calculated states, most of them outside that fit, it misses the free energy's thermal part by 12% on average (about 13-fold in a rate at 280 °C), and by far more with bulky ligands, so it's shifted to match a like calculated state where there is one. For a bulky precursor that is bonded or reacting on an insulator's layer, that shift instead comes from fits of ours to how tightly its structure is held, made on about 4,000 calculated states. With each face left out in turn, they miss those states' thermal part by 5% on average (about threefold in a rate at 250 °C). They're less sure in the most crowded states, and at a top that is no saddle. On a conductor's layer the same fits are used, and are less sure, since they were made on insulators. They're corrected there by half of their mean miss on the clean face, for that precursor or else for others. Every site is taken to cover 0.2 nm², to match the calculated one, to ignore its neighbours and to trap each molecule that strikes it while it's empty. Desorption follows from that by detailed balance. “At once” marks a constant over kT/h, about 10¹³ s⁻¹, where this theory fails and no spread is given. A reaction's rate is how fast an unreacted site is converted for good, if that were its only reaction. A product can fall back until its by-product leaves, or until a further step uses it up, which is assumed to take a second. Only the time that a site spends unreacted is counted, so a rate can exceed that step's. A reaction with no barrier, whose product lies below the bound molecule, is taken straight from the gas, with no wait as that molecule, so its rate is an upper limit. The rate includes the wait for a molecule, so it can't exceed the collisions, and methods that all reach that limit may still differ on the barrier. Tunnelling, other conformers and a weakly bound molecule's free gliding are left out, so the spread isn't the whole error. These are single steps on an ideal face, and not rates of growth."}, "known_errors": ["This method's transition states missed our check against measurements: r²SCAN+rVV10 put 18 of 19, mostly of small molecules on silicon and metals, lower against the gas than experiments do, and was off by 0.38 eV on average (76% of their mean size, or 3.7 decades in a rate at 250 °C), and rev-vdW-DF2 by 0.30 eV (59%). A second check judged r²SCAN+rVV10's mean errors by pass marks that we fixed beforehand. Its measurements are mostly of small molecules, and its desorptions mostly of weakly bound ones, near 200 K. The 55 free-energy barriers to desorption from metals were 22% off, mostly too high, which passes, but is no better than guessing one value for all (rev-vdW-DF2 was 30% off, mostly too low, and misses). Without Au and Ag r²SCAN+rVV10's error is 32%, which would miss. The 31 on bare oxides and graphite were 18% off, which passes (rev-vdW-DF2 was 29% off, and misses). The 20 prefactors of desorption were 1.5 decades off, mostly too high, which only just passes, but is no better than guessing one value for all. The 16 free-energy barriers to a first reaction on metals were 26% off, mostly too low, which misses (rev-vdW-DF2 was 26% off, mostly too low, and misses). The 14 free-energy barriers to a layer's decomposition on metals were 51% off, mostly too high, which misses, and is no better than guessing one value for all (rev-vdW-DF2 was 50% off, and misses). The worst was four times too high, in a perfect layer that left its fragments no free site, and 3 more layers gave no value. The 10 chances that a precursor reacts at a collision were 4.2 decades off, too high in 8, which misses, and is no better than guessing one value for all (rev-vdW-DF2 was 4.0 decades off, too high in 8, and misses). About half of those references are our estimates from the dose that saturates a face, whereas the calculation is for its best site. The 12 chances that H₂ or CH₄ reacts at a collision with a metal were 1.6 decades off, too high in 12, which passes (rev-vdW-DF2 was 1.0 decades off, too high in 10, and passes). The 43 full layers' densities were 27% off, which misses. On metals the outcome was right for 42 of 43 molecules that react on heating, and 18 of 27 that leave whole, which misses. Another 5 of its slowest cases hadn't ended. No rate was checked for a precursor of Mo, Ru or Hf, on a native oxide, or for any precursor on a layer.", "The layer is one packing in a small periodic cell, on an ideal slab, and a missing molecule repeats in every cell. A real layer has a range of gaps, and boundaries and dirt, and can spread aside to make room. A co-reactant can also change it, as by hydrolysing a silane's remaining ligands. So these numbers don't say whether a real film grows. No barrier in a layer has been checked against a measurement.", "Forty cases on layers were searched again, from another seed and with twice the effort. In r²SCAN+rVV10, 76 bound states moved by 0.06 eV on average (5% of the binding), and three were lower by 0.2 to 0.9 eV. 126 reactions' tops moved by 0.15 eV (13% of their mean distance from the gas's level): 12 were lower by 0.2 to 1.3 eV, and 14 higher by 0.2 to 1.0. So the fastest rate at 250 °C moved over a hundredfold on 17 of 75 faces. Both searches share their potentials and their rules for sites, and can miss the same path.", "Outside the rates, energies are electronic ones, extrapolated to no smearing, with no zero-point, thermal or entropy terms and no spin–orbit coupling. They hold for this slab and coverage, and the slab's size wasn't varied for this case.", "These are calculated steps on ideal slabs, and no forecast of whether or where a film grows, even where the methods agree. A rule that we built on such steps called 22 of 50 published cases of selective deposition rightly (44%), where always saying “no selectivity” gets 25."], "on_the_full_layer": {"the_layer_alone": {"room_above_the_roomiest_site_Å": 2.9, "work_function_eV": 3.36, "dipole_e_Å": 1.52}, "binding": {"value": {"quantity": "adsorption energy of the whole precursor, which is negative where it binds", "eV": {"r²SCAN+rVV10": -1.51, "optB88-vdW": -1.45, "rev-vdW-DF2": -1.22}, "agreement": "The slab's 3 methods with dispersion agree on the sign, and span 0.29 eV, or 19% of r²SCAN+rVV10's value."}, "held_by": "bonding of its Al to an inhibitor's O and hydrogen bonding of its O to an inhibitor's H", "shortest_distances_Å": {"its O to an inhibitor's H": 1.35, "its Al to an inhibitor's O": 1.88}, "height_of_its_Al_above_the_undisturbed_layer's_highest_heavy_atom_Å": -1.6, "bader_charge_of_the_bound_molecule_e": 0.1}, "reactions": [{"sort": "scission of its Al–Me bond", "equation": "AlMe₂(OiPr) → AlMe(OiPr)* + Me*", "outcome": "DFT converged a saddle, which in the learned potential leads from the whole precursor to the products.", "doubts": ["Some of these results are doubtful; see the notes after them."], "values": [{"quantity": "energy of the saddle, from the layer and the gas apart", "eV": {"r²SCAN+rVV10": -0.41, "optB88-vdW": -0.47, "rev-vdW-DF2": -0.25}, "agreement": "The slab's 3 methods with dispersion agree on the sign, and span 0.22 eV, or 54% of r²SCAN+rVV10's value."}, {"quantity": "barrier, from the bound precursor to the saddle", "eV": {"r²SCAN+rVV10": 1.1, "optB88-vdW": 0.98, "rev-vdW-DF2": 0.97}, "agreement": "The slab's 3 methods with dispersion span 0.13 eV, or 12% of r²SCAN+rVV10's value."}, {"quantity": "reaction energy with all the products on the surface, from the layer and the gas apart", "eV": {"r²SCAN+rVV10": -0.93, "optB88-vdW": -0.99, "rev-vdW-DF2": -0.76}, "agreement": "The slab's 3 methods with dispersion agree on the sign, and span 0.23 eV, or 25% of r²SCAN+rVV10's value."}], "states": [{"state": "the reaction's top", "energy_eV": -0.41, "lengths_Å": {"Al157–C158": 3.17, "Al157–Ru97": 2.91, "C158–Ru96": 2.34}, "height_of_its_Al_above_the_undisturbed_layer's_highest_heavy_atom_Å": -3.5, "bonded_neighbours_Å": {"Ru96": "C158 2.34, 9 Ru at 2.57 to 2.77, Al157 2.76", "Ru97": "9 Ru at 2.59 to 2.76, Al157 2.91", "Al157": "O169 1.73, C162 1.99, Ru76 2.48, Ru96 2.76, Ru97 2.91", "C158": "H159 1.09, H160 1.10, H161 1.11, Ru91 2.28, Ru96 2.34"}, "bader_charges_e": {"Ru96": -0.07, "Ru97": 0.0, "Al157": 2.22, "C158": -0.4}, "work_function_eV": 3.5, "dipole_e_Å": 1.4}, {"state": "the products on the surface", "energy_eV": -0.93, "lengths_Å": {"Al157–C158": 3.97, "Al157–Ru97": 4.43, "C158–Ru96": 2.49}, "height_of_its_Al_above_the_undisturbed_layer's_highest_heavy_atom_Å": -3.3, "bonded_neighbours_Å": {"Ru96": "C158 2.49, 9 Ru at 2.57 to 2.75", "Ru97": "9 Ru at 2.54 to 2.74", "Al157": "O169 1.78, O131 1.83, C162 2.00, Ru80 2.74, Ru76 2.78", "C158": "H160 1.09, H161 1.09, H159 1.13, Ru91 2.15, Ru96 2.49"}, "bader_charges_e": {"Ru96": 0.08, "Ru97": -0.02, "Al157": 2.29, "C158": -0.31}, "work_function_eV": 3.44, "dipole_e_Å": 1.46}], "notes_on_the_results": {"doubts": ["The search moved inhibitors by up to 4.6 Å across the face, and the energies include that. No barrier to those moves was calculated, so the layer may block more than this shows."]}}, {"sort": "an attack at the inhibitor's own O–H", "equation": "[C₅H₆O₂]H* + AlMe₂(OiPr) → [C₅H₆O₂]AlMe(OiPr)* + CH₄", "outcome": "DFT converged a saddle, which in the learned potential leads from the whole precursor to the products. On the way in between the inhibitors, the potential found no hump that lay above both its own top of the reaction and a level 1.1 eV under the gas.", "values": [{"quantity": "energy of the saddle, from the layer and the gas apart", "eV": {"r²SCAN+rVV10": 0.0, "optB88-vdW": -0.19, "rev-vdW-DF2": 0.15}, "agreement": "The slab's 3 methods with dispersion disagree on the sign, and span 0.34 eV."}, {"quantity": "barrier, from the bound precursor to the saddle", "eV": {"r²SCAN+rVV10": 1.51, "optB88-vdW": 1.26, "rev-vdW-DF2": 1.36}, "agreement": "The slab's 3 methods with dispersion span 0.25 eV, or 17% of r²SCAN+rVV10's value."}, {"quantity": "reaction energy with all the products on the surface, from the layer and the gas apart", "eV": {"r²SCAN+rVV10": -3.17, "optB88-vdW": -3.12, "rev-vdW-DF2": -2.83}, "agreement": "The slab's 3 methods with dispersion agree on the sign, and span 0.34 eV, or 11% of r²SCAN+rVV10's value."}, {"quantity": "reaction energy with its last product in the gas, from the layer and the gas apart", "eV": {"r²SCAN+rVV10": -2.88, "optB88-vdW": -2.76, "rev-vdW-DF2": -2.55}, "agreement": "The slab's 3 methods with dispersion agree on the sign, and span 0.33 eV, or 11% of r²SCAN+rVV10's value."}], "states": [{"state": "the reaction's top", "energy_eV": 0.0, "lengths_Å": {"H156–C158": 1.48, "Al157–O149": 1.87, "O149–H156": 1.23, "Al157–C158": 2.09}, "height_of_its_Al_above_the_undisturbed_layer's_highest_heavy_atom_Å": -1.1, "bonded_neighbours_Å": {"O149": "H156 1.23, C147 1.42, Al157 1.87", "H156": "O149 1.23, Al157 1.83", "Al157": "O169 1.70, O149 1.87, H156 1.83, C162 1.95, C158 2.09", "C158": "H160 1.09, H159 1.10, H161 1.10, Al157 2.09"}, "bader_charges_e": {"O149": -1.3, "H156": 0.49, "Al157": 2.48, "C158": -0.67}, "work_function_eV": 3.52, "dipole_e_Å": 1.39}, {"state": "the products on the surface", "energy_eV": -3.17, "lengths_Å": {"H156–C158": 1.09, "Al157–O149": 1.82, "O149–H156": 5.34, "Al157–C158": 6.86}, "height_of_its_Al_above_the_undisturbed_layer's_highest_heavy_atom_Å": -2.4, "bonded_neighbours_Å": {"O149": "C147 1.41, Al157 1.82, Ru92 2.26", "H156": "C158 1.09", "Al157": "O169 1.73, O149 1.82, O145 1.83, C162 1.97", "C158": "H161 1.09, H159 1.09, H160 1.09, H156 1.09"}, "bader_charges_e": {"O149": -1.31, "H156": -0.02, "Al157": 2.52, "C158": 0.01}, "work_function_eV": 3.49, "dipole_e_Å": 1.4}, {"state": "the surface without what leaves", "energy_eV": -2.88, "lengths_Å": {"Al157–O149": 1.82}, "height_of_its_Al_above_the_undisturbed_layer's_highest_heavy_atom_Å": -2.4, "bonded_neighbours_Å": {"O149": "C147 1.41, Al157 1.82, Ru92 2.23", "Al157": "O169 1.73, O149 1.82, O145 1.83, C162 1.95"}, "bader_charges_e": {"O149": -1.31, "Al157": 2.52}, "work_function_eV": 3.54, "dipole_e_Å": 1.36}]}, {"sort": "the reaction of a pose as DFT relaxed it", "equation": "AlMe₂(OiPr) → its products* (H–O formed)", "outcome": "A pose that the learned potential had reached from the gas, with springs keeping the precursor whole, reacted as DFT relaxed it. No barrier before that pose was searched for.", "values": [{"quantity": "reaction energy with all the products on the surface, from the layer and the gas apart", "eV": {"r²SCAN+rVV10": -1.92, "optB88-vdW": -1.91, "rev-vdW-DF2": -1.63}, "agreement": "The slab's 3 methods with dispersion agree on the sign, and span 0.29 eV, or 15% of r²SCAN+rVV10's value."}], "states": [{"state": "the products on the surface", "energy_eV": -1.92, "height_of_its_Al_above_the_undisturbed_layer's_highest_heavy_atom_Å": -1.8, "bonded_neighbours_Å": {"Al157": "O117 1.84, O169 1.86, C158 1.96, C162 1.97"}, "bader_charges_e": {"Al157": 2.46}, "work_function_eV": 3.3, "dipole_e_Å": 1.57}], "positions_Å": {"the products on the surface": "O117 -2.75 7.61 14.54; H128 -3.07 9.96 15.19; Al157 -2.22 8.06 16.25; C158 -0.44 7.52 16.88; H159 -0.36 7.87 17.91; H160 0.42 7.91 16.34; H161 -0.34 6.43 16.92; C162 -3.68 7.62 17.48; H163 -3.91 6.54 17.47; H164 -4.62 8.14 17.28; H165 -3.40 7.86 18.52; C166 -0.96 10.87 17.62; C167 -2.13 11.06 16.69; C168 -3.44 11.30 17.41; O169 -2.26 9.87 15.84; H170 -0.78 11.80 18.16; H171 -0.06 10.61 17.07; H172 -1.16 10.08 18.35; H173 -1.91 11.87 15.99; H174 -4.26 11.40 16.70; H175 -3.66 10.48 18.10; H176 -3.38 12.23 17.99"}}], "not_searched": ["The clean face's reaction AlMe₂(OiPr) → C₅H₁₂AlO* + H*, by C–H scission wasn't searched here."], "rates": {"celsius": [150, 250, 350], "gas_pressure_Pa": 10, "log10_collisions_with_a_site_per_second": [4.4, 4.3, 4.3], "the_whole_molecule": {"vibrations": "estimated", "entropy_of_adsorption_J_per_mol_K_at_250_C_and_1_bar": -248, "desorption": {"log10_prefactor_per_second_at_250_C": 21.1, "arrhenius_activation_energy_eV_at_250_C": {"r²SCAN+rVV10": 1.48, "rev-vdW-DF2": 1.18, "optB88-vdW": 1.41}, "log10_rate_constant_per_second": {"r²SCAN+rVV10": [3.5, 6.8, 9.1], "rev-vdW-DF2": [7.0, 9.7, 11.5], "optB88-vdW": [4.2, 7.5, 9.6], "spread": [3.5, 2.9, 2.4]}}, "log10_share_of_sites_taken_if_it_did_not_react": {"r²SCAN+rVV10": [0.0, -2.5, -4.8], "rev-vdW-DF2": [-2.6, -5.4, -7.2], "optB88-vdW": [-0.2, -3.2, -5.4], "spread": [2.6, 2.9, 2.4]}}, "reactions": [{"equation": "AlMe₂(OiPr) → AlMe(OiPr)* + Me*", "note": "By r²SCAN+rVV10 at 150 °C its product mostly falls back, so its rate rests on the assumed further step, and would be higher if that is quicker.", "vibrations": "estimated", "over_its_transition_state_from_the_bound_molecule": {"log10_prefactor_per_second_at_250_C": 12.1, "log10_rate_constant_per_second": {"r²SCAN+rVV10": [-1.4, 1.2, 3.0], "rev-vdW-DF2": [0.2, 2.4, 4.0], "optB88-vdW": [0.1, 2.4, 4.0], "spread": [1.6, 1.2, 1.0]}}, "log10_rate_per_site_per_second_if_it_were_the_only_reaction": {"r²SCAN+rVV10": [-8.1, -9.1, -10.5], "rev-vdW-DF2": [-9.2, -10.8, -11.9], "optB88-vdW": [-6.8, -8.6, -10.0], "spread": [2.4, 2.2, 1.9]}}, {"equation": "[C₅H₆O₂]H* + AlMe₂(OiPr) → [C₅H₆O₂]AlMe(OiPr)* + CH₄, where the inhibitor's group is in square brackets", "vibrations": "estimated", "over_its_transition_state_from_the_bound_molecule": {"log10_prefactor_per_second_at_250_C": 13.3, "log10_rate_constant_per_second": {"r²SCAN+rVV10": [-3.8, -0.6, 1.7], "rev-vdW-DF2": [-2.0, 0.9, 2.9], "optB88-vdW": [-0.8, 1.9, 3.7], "spread": [3.0, 2.5, 2.0]}}, "log10_rate_per_site_per_second_if_it_were_the_only_reaction": {"r²SCAN+rVV10": [-3.9, -3.1, -3.1], "rev-vdW-DF2": [-4.7, -4.5, -4.3], "optB88-vdW": [-1.1, -1.3, -1.6], "spread": [3.6, 3.2, 2.7]}}, {"equation": "AlMe₂(OiPr) → its products* (H–O formed)", "note": "No barrier was found on the path to its product. By r²SCAN+rVV10 at 250 °C its product mostly falls back, so its rate rests on the assumed further step, and would be higher if that is quicker.", "vibrations": "estimated", "log10_rate_of_first_reaching_its_product_per_site_per_second": {"r²SCAN+rVV10": [4.4, 4.3, 4.3], "rev-vdW-DF2": [4.4, 4.3, 4.3], "optB88-vdW": [4.4, 4.3, 4.3], "spread": [0.0, 0.0, 0.0]}, "log10_rate_per_site_per_second_if_it_were_the_only_reaction": {"r²SCAN+rVV10": [4.4, 1.4, -1.5], "rev-vdW-DF2": [2.2, -1.4, -3.8], "optB88-vdW": [4.4, 1.3, -1.5], "spread": [2.2, 2.8, 2.3]}}]}}, "on_the_layer_with_one_molecule_missing": {"the_layer_alone": {"room_above_the_roomiest_site_Å": 3.1, "work_function_eV": 3.71, "dipole_e_Å": 1.23}, "binding": {"value": {"quantity": "adsorption energy of the whole precursor, which is negative where it binds", "eV": {"r²SCAN+rVV10": -1.74, "optB88-vdW": -1.64, "rev-vdW-DF2": -1.39}, "agreement": "The slab's 3 methods with dispersion agree on the sign, and span 0.35 eV, or 20% of r²SCAN+rVV10's value."}, "held_by": "bonding of its Al to an inhibitor's O", "shortest_distances_Å": {"its Al to an inhibitor's O": 1.9}, "height_of_its_Al_above_the_undisturbed_layer's_highest_heavy_atom_Å": 0.7, "bader_charge_of_the_bound_molecule_e": 0.11}, "reactions": [{"sort": "scission of its Al–Me bond", "equation": "AlMe₂(OiPr) → AlMe(OiPr)* + Me*, where the product has changes beyond this equation (1 O–H bond formed with the surface's H)", "outcome": "DFT converged a saddle, which in the learned potential leads from the whole precursor to the products. On the way in between the inhibitors, the potential found no hump that lay above both its own top of the reaction and a level 1.1 eV under the gas.", "doubts": ["Some of these results are doubtful; see the notes after them."], "values": [{"quantity": "energy of the saddle, from the layer and the gas apart", "eV": {"r²SCAN+rVV10": -1.59, "optB88-vdW": -1.43, "rev-vdW-DF2": -1.22}, "agreement": "The slab's 3 methods with dispersion agree on the sign, and span 0.37 eV, or 23% of r²SCAN+rVV10's value."}, {"quantity": "barrier, from the bound precursor to the saddle", "eV": {"r²SCAN+rVV10": 0.14, "optB88-vdW": 0.21, "rev-vdW-DF2": 0.17}, "agreement": "The slab's 3 methods with dispersion span 0.07 eV, or 50% of r²SCAN+rVV10's value."}, {"quantity": "reaction energy with all the products on the surface, from the layer and the gas apart", "eV": {"r²SCAN+rVV10": -2.98, "optB88-vdW": -2.65, "rev-vdW-DF2": -2.58}, "agreement": "The slab's 3 methods with dispersion agree on the sign, and span 0.40 eV, or 13% of r²SCAN+rVV10's value."}], "states": [{"state": "the reaction's top", "energy_eV": -1.59, "lengths_Å": {"Al143–C144": 2.05, "Al143–Ru79": 3.14, "C144–Ru80": 3.22}, "height_of_its_Al_above_the_undisturbed_layer's_highest_heavy_atom_Å": 0.2, "bonded_neighbours_Å": {"Ru79": "C144 2.39, 9 Ru at 2.64 to 2.75, Al143 3.14", "Ru80": "9 Ru at 2.52 to 2.75", "Al143": "O155 1.74, O103 1.86, C148 1.97, C144 2.05, Ru79 3.14", "C144": "H147 1.09, H145 1.11, H146 1.11, Al143 2.05, Ru79 2.39"}, "bader_charges_e": {"Ru79": 0.03, "Ru80": -0.06, "Al143": 2.48, "C144": -0.71}, "work_function_eV": 3.7, "dipole_e_Å": 1.23}, {"state": "the products on the surface", "energy_eV": -2.98, "lengths_Å": {"Al143–C144": 4.1, "Al143–Ru79": 2.51, "C144–Ru80": 2.26}, "height_of_its_Al_above_the_undisturbed_layer's_highest_heavy_atom_Å": -0.5, "bonded_neighbours_Å": {"Ru79": "Al143 2.51, 9 Ru at 2.56 to 2.73", "Ru80": "C144 2.26, 9 Ru at 2.56 to 2.73", "Al143": "O103 1.87, O155 1.90, C148 1.98, Ru79 2.51, Ru78 2.90, Ru99 3.13", "C144": "H147 1.11, H145 1.11, H146 1.11, Ru80 2.26, Ru85 2.30, Ru84 2.34"}, "bader_charges_e": {"Ru79": -0.66, "Ru80": 0.1, "Al143": 2.31, "C144": -0.4}, "work_function_eV": 3.26, "dipole_e_Å": 1.62}], "positions_Å": {"the reaction's top": "Ru79 4.05 0.80 12.41; Ru80 1.30 0.81 12.27; O103 6.84 0.53 14.43; Al143 5.21 0.32 15.29; C144 3.40 1.09 14.70; H145 3.13 0.45 15.55; H146 2.47 0.93 14.10; H147 3.38 2.13 15.04; C148 5.57 1.42 16.89; H149 5.71 2.49 16.68; H150 6.49 1.09 17.39; H151 4.77 1.35 17.63; C152 5.85 -3.21 16.99; C153 5.02 -1.93 16.96; C154 3.60 -2.18 17.45; O155 4.99 -1.37 15.64; H156 5.80 -3.66 17.98; H157 6.89 -3.01 16.75; H158 5.45 -3.91 16.26; H159 5.49 -1.20 17.64; H160 3.00 -1.27 17.38; H161 3.13 -2.96 16.86; H162 3.61 -2.51 18.49"}, "notes_on_the_results": {"doubts": ["Bonds that the equation doesn't show have changed in the products on the surface (H128–O155 formed, and O121–H128 parted), and its energy includes that."]}}], "not_searched": ["No further reaction was searched, since in the learned potential the precursor reacts freely with the face itself."], "rates": {"celsius": [150, 250, 350], "gas_pressure_Pa": 10, "log10_collisions_with_a_site_per_second": [4.4, 4.3, 4.3], "the_whole_molecule": {"vibrations": "estimated", "entropy_of_adsorption_J_per_mol_K_at_250_C_and_1_bar": -230, "desorption": {"log10_prefactor_per_second_at_250_C": 20.1, "arrhenius_activation_energy_eV_at_250_C": {"r²SCAN+rVV10": 1.67, "rev-vdW-DF2": 1.32, "optB88-vdW": 1.57}, "log10_rate_constant_per_second": {"r²SCAN+rVV10": [0.2, 4.1, 6.6], "rev-vdW-DF2": [4.4, 7.4, 9.4], "optB88-vdW": [1.4, 5.0, 7.4], "spread": [4.2, 3.3, 2.8]}}, "log10_share_of_sites_taken_if_it_did_not_react": {"r²SCAN+rVV10": [0.0, -0.2, -2.3], "rev-vdW-DF2": [-0.3, -3.1, -5.1], "optB88-vdW": [0.0, -0.8, -3.1], "spread": [0.3, 2.9, 2.8]}}, "reactions": [{"equation": "AlMe₂(OiPr) → AlMe(OiPr)* + Me*, where the product has changes beyond this equation (1 O–H bond formed with the surface's H)", "vibrations": "estimated", "over_its_transition_state_from_the_bound_molecule": {"log10_prefactor_per_second_at_250_C": 11.9, "arrhenius_activation_energy_eV_at_250_C": {"r²SCAN+rVV10": 0.14, "rev-vdW-DF2": 0.17, "optB88-vdW": 0.21}, "log10_rate_constant_per_second": {"r²SCAN+rVV10": [10.2, 10.5, 10.8], "rev-vdW-DF2": [9.9, 10.2, 10.5], "optB88-vdW": [9.4, 9.9, 10.2], "spread": [0.8, 0.6, 0.6]}}, "log10_reverse_rate_constant_per_second": {"r²SCAN+rVV10": [-3.3, -0.1, 2.0], "rev-vdW-DF2": [-3.0, 0.1, 2.2], "optB88-vdW": [-1.3, 1.4, 3.3], "spread": [2.0, 1.5, 1.3]}, "log10_chance_that_a_colliding_molecule_reacts_before_it_leaves": {"r²SCAN+rVV10": [0.0, 0.0, 0.0], "rev-vdW-DF2": [0.0, 0.0, -1.1], "optB88-vdW": [0.0, 0.0, -0.6], "spread": [0.0, 0.0, 1.1]}, "log10_rate_per_site_per_second": {"r²SCAN+rVV10": [4.4, 4.3, 4.3], "rev-vdW-DF2": [4.4, 4.3, 3.2], "optB88-vdW": [4.4, 4.3, 3.6], "spread": [0.0, 0.0, 1.1]}}]}}, "run_times": ["annealing of the layer with the learned potential PET-MAD and D3(BJ), 2 runs (142 to 156 atoms): 368 to 1,470 s each on 16 vCPUs (AMD EPYC).", "search for the precursor's poses on the layer with the learned potential PET-MAD and D3(BJ), 2 runs (162 to 176 atoms): 638 to 1,116 s each on 16 vCPUs (AMD EPYC, Intel Xeon).", "search for the precursor's reaction in the layer with the learned potential PET-MAD and D3(BJ), 3 runs (162 to 176 atoms): 2,526 to 3,669 s each on 16 vCPUs (AMD EPYC, Intel Xeon).", "r²SCAN+rVV10 relaxation of a molecule in the DFT code, with the learned potential PET-MAD choosing the steps, 2 runs (5 to 20 atoms): 27 to 69 s each on 8 vCPUs (AMD EPYC, Intel Xeon).", "r²SCAN+rVV10 single point of a molecule in the DFT code, with a search for lower electronic states, 2 runs (5 to 20 atoms): 23 to 40 s each on 8 vCPUs (AMD EPYC).", "r²SCAN+rVV10 relaxation, with the learned potential PET-MAD choosing the steps, 14 runs (142 to 176 atoms): 108 to 2,611 s each on 16 vCPUs (AMD EPYC, Intel Xeon).", "anneals by molecular dynamics, and relaxations with a learned potential, and not DFT, 7 runs (162 to 176 atoms): 52 to 182 s each on one shared H100.", "r²SCAN+rVV10 single point, with a search for lower electronic states, 12 runs (142 to 176 atoms): 1,638 to 6,290 s each on 16 vCPUs (AMD EPYC, Intel Xeon).", "r²SCAN+rVV10 search for a saddle in the DFT code, with the learned potential PET-MAD choosing the steps, 4 runs (162 to 176 atoms): 354 to 1,772 s each on 16 vCPUs (AMD EPYC, Intel Xeon).", "rev-vdW-DF2 single point, with a search for lower electronic states, 12 runs (142 to 176 atoms): 740 to 3,436 s each on 16 vCPUs (AMD EPYC, Intel Xeon).", "optB88-vdW single point, with a search for lower electronic states, 12 runs (142 to 176 atoms): 787 to 3,033 s each on 16 vCPUs (AMD EPYC, Intel Xeon).", "rev-vdW-DF2 single point of a molecule in the DFT code, with a search for lower electronic states, 2 runs (5 to 20 atoms): 16 to 150 s each on 8 vCPUs (AMD EPYC, Intel Xeon).", "optB88-vdW single point of a molecule in the DFT code, with a search for lower electronic states, 2 runs (5 to 20 atoms): 17 to 40 s each on 8 vCPUs (AMD EPYC)."]}